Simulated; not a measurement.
{"formula": "RbZn4(BO3)3", "space_group": "P2/c", "property": "infrared spectrum", "method": {"name": "r²SCAN, from the harmonic vibrations at Γ and the Born charges", "program": "dft", "known_error": "In our tests of r²SCAN on 200 measured infrared and Raman lines of 41 crystals, half of the frequencies were within 1.6% and nine in ten within 7%, soft ones worst, but no intensity was compared with a measurement."}, "notes": ["By symmetry, the optical modes are 24Ag + 27Bg, seen in Raman spectra alone; and 23Au + 25Bu, seen in infrared spectra alone.", "Only a few kinds of bond are examined in naming a mode's motion, so it may also stretch others.", "The lines are at their harmonic, transverse frequencies. Stability away from Γ wasn't calculated. Intensities are areas, averaged over directions and for a mole of the formula as it's written. A relative one has the largest as 100, and is null where symmetry forbids the line. Brackets give the direction of the field that is absorbed. Only the main shares of the kinetic energy are given.", "The remaining notes are on the crystal's structure and ground state.", "The gap in r²SCAN is typically 20 to 30% too narrow, by our tests."], "structure": {"cell": {"a": 6.854, "b": 5, "c": 12.696, "beta": 92.46}, "sites": [["Rb", "2e", 0, 0.2289, 0.25], ["Zn", "4g", 0.209, 0.3348, 0.5609], ["Zn", "4g", 0.487, 0.1494, 0.1246], ["B", "2f", 0.5, 0.6538, 0.25], ["B", "4g", 0.1897, 0.1531, 0.9535], ["O", "2f", 0.5, 0.3773, 0.25], ["O", "4g", 0.0436, 0.2525, 0.8914], ["O", "4g", 0.2628, 0.1057, 0.4381], ["O", "4g", 0.2737, 0.2956, 0.0378], ["O", "4g", 0.4065, 0.2087, 0.669]], "relaxed_in": "r²SCAN", "starting_structure": "a measured one from the Crystallography Open Database"}, "values": {"infrared_active_lines": 48, "strongest_line_cm-1": 1193, "its_intensity_km_per_mol": 2691, "total_intensity_km_per_mol": 10867, "highest_polar_longitudinal_frequency_cm-1": 1450, "lines": [{"frequency_cm-1": 46, "symmetry": "Bg", "relative_intensity": null, "raman_active": true, "kinetic_energy": "Rb 77%"}, {"frequency_cm-1": 48, "symmetry": "Au (∥ b)", "relative_intensity": 0, "raman_active": false, "kinetic_energy": "Zn 52%, O 30%"}, {"frequency_cm-1": 53, "symmetry": "Ag", "relative_intensity": null, "raman_active": true, "kinetic_energy": "Rb 81%"}, {"frequency_cm-1": 56, "symmetry": "Bu (⊥ b)", "relative_intensity": 1, "raman_active": false, "kinetic_energy": "Rb 77%"}, {"frequency_cm-1": 61, "symmetry": "Au (∥ b)", "relative_intensity": 0, "raman_active": false, "kinetic_energy": "Rb 69%, Zn 21%"}, {"frequency_cm-1": 63, "symmetry": "Ag", "relative_intensity": null, "raman_active": true, "kinetic_energy": "Zn 47%, O 31%, Rb 16%"}, {"frequency_cm-1": 66, "symmetry": "Bg", "relative_intensity": null, "raman_active": true, "kinetic_energy": "Rb 44%, Zn 26%, O 26%"}, {"frequency_cm-1": 70, "symmetry": "Bu (⊥ b)", "relative_intensity": 0, "raman_active": false, "kinetic_energy": "Zn 47%, O 32%"}, {"frequency_cm-1": 85, "symmetry": "Bg", "relative_intensity": null, "raman_active": true, "kinetic_energy": "Zn 70%, O 24%"}, {"frequency_cm-1": 89, "symmetry": "Bu (⊥ b)", "relative_intensity": 0, "raman_active": false, "kinetic_energy": "Rb 64%, Zn 21%"}, {"frequency_cm-1": 94, "symmetry": "Bg", "relative_intensity": null, "raman_active": true, "kinetic_energy": "O 38%, Rb 34%, Zn 23%"}, {"frequency_cm-1": 95, "symmetry": "Ag", "relative_intensity": null, "raman_active": true, "kinetic_energy": "Zn 56%, O 43%"}, {"frequency_cm-1": 97, "symmetry": "Bg", "relative_intensity": null, "raman_active": true, "kinetic_energy": "O 48%, Zn 43%"}, {"frequency_cm-1": 108, "symmetry": "Bg", "relative_intensity": null, "raman_active": true, "kinetic_energy": "Rb 33%, Zn 31%, O 31%"}, {"frequency_cm-1": 109, "symmetry": "Ag", "relative_intensity": null, "raman_active": true, "kinetic_energy": "Zn 63%, O 34%"}, {"frequency_cm-1": 111, "symmetry": "Au (∥ b)", "relative_intensity": 0, "raman_active": false, "kinetic_energy": "Zn 53%, O 40%"}, {"frequency_cm-1": 112, "symmetry": "Bu (⊥ b)", "relative_intensity": 1, "raman_active": false, "kinetic_energy": "Zn 67%, O 31%"}, {"frequency_cm-1": 123, "symmetry": "Bg", "relative_intensity": null, "raman_active": true, "kinetic_energy": "Zn 60%, O 35%"}, {"frequency_cm-1": 123, "symmetry": "Ag", "relative_intensity": null, "raman_active": true, "kinetic_energy": "Zn 50%, O 43%"}, {"frequency_cm-1": 131, "symmetry": "Bu (⊥ b)", "relative_intensity": 0, "raman_active": false, "kinetic_energy": "O 84%"}, {"frequency_cm-1": 137, "symmetry": "Au (∥ b)", "relative_intensity": 0, "raman_active": false, "kinetic_energy": "O 71%, Zn 27%", "motion": "turns BO₃ groups"}, {"frequency_cm-1": 141, "symmetry": "Bg", "relative_intensity": null, "raman_active": true, "kinetic_energy": "O 46%, Zn 45%"}, {"frequency_cm-1": 144, "symmetry": "Ag", "relative_intensity": null, "raman_active": true, "kinetic_energy": "O 53%, Zn 42%"}, {"frequency_cm-1": 149, "symmetry": "Au (∥ b)", "relative_intensity": 0, "raman_active": false, "kinetic_energy": "Zn 48%, O 42%"}, {"frequency_cm-1": 149, "symmetry": "Bu (⊥ b)", "relative_intensity": 4, "raman_active": false, "kinetic_energy": "Zn 46%, O 46%"}, {"frequency_cm-1": 153, "symmetry": "Bg", "relative_intensity": null, "raman_active": true, "kinetic_energy": "Zn 59%, O 40%"}, {"frequency_cm-1": 159, "symmetry": "Au (∥ b)", "relative_intensity": 2, "raman_active": false, "kinetic_energy": "Zn 52%, O 45%"}, {"frequency_cm-1": 159, "symmetry": "Bu (⊥ b)", "relative_intensity": 0, "raman_active": false, "kinetic_energy": "O 50%, Zn 47%"}, {"frequency_cm-1": 162, "symmetry": "Ag", "relative_intensity": null, "raman_active": true, "kinetic_energy": "O 57%, Zn 38%"}, {"frequency_cm-1": 171, "symmetry": "Ag", "relative_intensity": null, "raman_active": true, "kinetic_energy": "Zn 75%, O 24%"}, {"frequency_cm-1": 178, "symmetry": "Au (∥ b)", "relative_intensity": 0, "raman_active": false, "kinetic_energy": "Zn 61%, O 38%"}, {"frequency_cm-1": 180, "symmetry": "Bu (⊥ b)", "relative_intensity": 6, "raman_active": false, "kinetic_energy": "O 50%, Zn 40%"}, {"frequency_cm-1": 193, "symmetry": "Bg", "relative_intensity": null, "raman_active": true, "kinetic_energy": "O 71%, Zn 23%"}, {"frequency_cm-1": 202, "symmetry": "Bu (⊥ b)", "relative_intensity": 0, "raman_active": false, "kinetic_energy": "O 58%, Zn 40%"}, {"frequency_cm-1": 207, "symmetry": "Au (∥ b)", "relative_intensity": 0, "raman_active": false, "kinetic_energy": "Zn 53%, O 46%"}, {"frequency_cm-1": 219, "symmetry": "Bg", "relative_intensity": null, "raman_active": true, "kinetic_energy": "Zn 49%, O 48%"}, {"frequency_cm-1": 227, "symmetry": "Bu (⊥ b)", "relative_intensity": 1, "raman_active": false, "kinetic_energy": "Zn 56%, O 42%"}, {"frequency_cm-1": 229, "symmetry": "Ag", "relative_intensity": null, "raman_active": true, "kinetic_energy": "O 63%, Zn 34%"}, {"frequency_cm-1": 235, "symmetry": "Bg", "relative_intensity": null, "raman_active": true, "kinetic_energy": "O 60%, Zn 33%"}, {"frequency_cm-1": 239, "symmetry": "Au (∥ b)", "relative_intensity": 6, "raman_active": false, "kinetic_energy": "Zn 65%, O 34%"}, {"frequency_cm-1": 248, "symmetry": "Ag", "relative_intensity": null, "raman_active": true, "kinetic_energy": "Zn 70%, O 28%"}, {"frequency_cm-1": 263, "symmetry": "Bg", "relative_intensity": null, "raman_active": true, "kinetic_energy": "O 49%, Zn 46%"}, {"frequency_cm-1": 272, "symmetry": "Ag", "relative_intensity": null, "raman_active": true, "kinetic_energy": "O 54%, Zn 39%"}, {"frequency_cm-1": 282, "symmetry": "Bu (⊥ b)", "relative_intensity": 11, "raman_active": false, "kinetic_energy": "Zn 48%, O 47%"}, {"frequency_cm-1": 298, "symmetry": "Au (∥ b)", "relative_intensity": 2, "raman_active": false, "kinetic_energy": "O 63%, Zn 31%"}, {"frequency_cm-1": 336, "symmetry": "Bu (⊥ b)", "relative_intensity": 3, "raman_active": false, "kinetic_energy": "O 74%, Zn 18%"}, {"frequency_cm-1": 342, "symmetry": "Bg", "relative_intensity": null, "raman_active": true, "kinetic_energy": "O 69%, Zn 24%"}, {"frequency_cm-1": 348, "symmetry": "Ag", "relative_intensity": null, "raman_active": true, "kinetic_energy": "O 69%, Zn 22%"}, {"frequency_cm-1": 351, "symmetry": "Au (∥ b)", "relative_intensity": 2, "raman_active": false, "kinetic_energy": "O 63%, Zn 25%"}, {"frequency_cm-1": 380, "symmetry": "Bu (⊥ b)", "relative_intensity": 10, "raman_active": false, "kinetic_energy": "O 70%, B 17%", "motion": "shifts BO₃ groups"}, {"frequency_cm-1": 390, "symmetry": "Ag", "relative_intensity": null, "raman_active": true, "kinetic_energy": "O 65%, Zn 23%", "motion": "shifts BO₃ groups"}, {"frequency_cm-1": 391, "symmetry": "Bg", "relative_intensity": null, "raman_active": true, "kinetic_energy": "O 69%, Zn 16%, B 15%", "motion": "shifts BO₃ groups"}, {"frequency_cm-1": 395, "symmetry": "Au (∥ b)", "relative_intensity": 10, "raman_active": false, "kinetic_energy": "O 67%, Zn 22%", "motion": "shifts BO₃ groups"}, {"frequency_cm-1": 429, "symmetry": "Ag", "relative_intensity": null, "raman_active": true, "kinetic_energy": "O 76%, Zn 15%", "motion": "stretches Zn–O"}, {"frequency_cm-1": 430, "symmetry": "Bg", "relative_intensity": null, "raman_active": true, "kinetic_energy": "O 74%, Zn 16%", "motion": "stretches Zn–O"}, {"frequency_cm-1": 434, "symmetry": "Bu (⊥ b)", "relative_intensity": 11, "raman_active": false, "kinetic_energy": "O 62%, Zn 23%", "motion": "stretches Zn–O"}, {"frequency_cm-1": 434, "symmetry": "Au (∥ b)", "relative_intensity": 6, "raman_active": false, "kinetic_energy": "O 61%, Zn 24%", "motion": "stretches Zn–O"}, {"frequency_cm-1": 452, "symmetry": "Bg", "relative_intensity": null, "raman_active": true, "kinetic_energy": "O 71%, B 15%", "motion": "stretches Zn–O"}, {"frequency_cm-1": 455, "symmetry": "Bu (⊥ b)", "relative_intensity": 5, "raman_active": false, "kinetic_energy": "O 83%", "motion": "turns BO₃ groups"}, {"frequency_cm-1": 480, "symmetry": "Ag", "relative_intensity": null, "raman_active": true, "kinetic_energy": "O 73%, B 19%", "motion": "stretches Zn–O"}, {"frequency_cm-1": 491, "symmetry": "Bu (⊥ b)", "relative_intensity": 1, "raman_active": false, "kinetic_energy": "O 85%", "motion": "turns BO₃ groups"}, {"frequency_cm-1": 492, "symmetry": "Bg", "relative_intensity": null, "raman_active": true, "kinetic_energy": "O 80%, B 18%", "motion": "turns BO₃ groups"}, {"frequency_cm-1": 494, "symmetry": "Au (∥ b)", "relative_intensity": 0, "raman_active": false, "kinetic_energy": "O 82%", "motion": "turns BO₃ groups"}, {"frequency_cm-1": 599, "symmetry": "Bu (⊥ b)", "relative_intensity": 0, "raman_active": false, "kinetic_energy": "O 85%", "motion": "bends BO₃ groups"}, {"frequency_cm-1": 605, "symmetry": "Au (∥ b)", "relative_intensity": 0, "raman_active": false, "kinetic_energy": "O 85%", "motion": "bends BO₃ groups"}, {"frequency_cm-1": 608, "symmetry": "Bg", "relative_intensity": null, "raman_active": true, "kinetic_energy": "O 83%", "motion": "bends BO₃ groups"}, {"frequency_cm-1": 609, "symmetry": "Ag", "relative_intensity": null, "raman_active": true, "kinetic_energy": "O 84%", "motion": "bends BO₃ groups"}, {"frequency_cm-1": 669, "symmetry": "Bg", "relative_intensity": null, "raman_active": true, "kinetic_energy": "O 91%", "motion": "bends BO₃ groups"}, {"frequency_cm-1": 670, "symmetry": "Bu (⊥ b)", "relative_intensity": 1, "raman_active": false, "kinetic_energy": "O 91%", "motion": "bends BO₃ groups"}, {"frequency_cm-1": 679, "symmetry": "Ag", "relative_intensity": null, "raman_active": true, "kinetic_energy": "O 90%", "motion": "bends BO₃ groups"}, {"frequency_cm-1": 679, "symmetry": "Au (∥ b)", "relative_intensity": 3, "raman_active": false, "kinetic_energy": "O 91%", "motion": "bends BO₃ groups"}, {"frequency_cm-1": 685, "symmetry": "Bu (⊥ b)", "relative_intensity": 3, "raman_active": false, "kinetic_energy": "O 91%", "motion": "bends BO₃ groups"}, {"frequency_cm-1": 686, "symmetry": "Au (∥ b)", "relative_intensity": 2, "raman_active": false, "kinetic_energy": "O 89%", "motion": "bends BO₃ groups"}, {"frequency_cm-1": 690, "symmetry": "Bg", "relative_intensity": null, "raman_active": true, "kinetic_energy": "O 93%", "motion": "bends BO₃ groups"}, {"frequency_cm-1": 690, "symmetry": "Ag", "relative_intensity": null, "raman_active": true, "kinetic_energy": "O 95%", "motion": "bends BO₃ groups"}, {"frequency_cm-1": 703, "symmetry": "Bu (⊥ b)", "relative_intensity": 12, "raman_active": false, "kinetic_energy": "B 74%, O 26%", "motion": "bends BO₃ groups"}, {"frequency_cm-1": 710, "symmetry": "Bg", "relative_intensity": null, "raman_active": true, "kinetic_energy": "B 71%, O 29%", "motion": "bends BO₃ groups"}, {"frequency_cm-1": 739, "symmetry": "Bu (⊥ b)", "relative_intensity": 5, "raman_active": false, "kinetic_energy": "B 67%, O 32%", "motion": "bends BO₃ groups"}, {"frequency_cm-1": 742, "symmetry": "Au (∥ b)", "relative_intensity": 4, "raman_active": false, "kinetic_energy": "B 63%, O 36%", "motion": "bends BO₃ groups"}, {"frequency_cm-1": 751, "symmetry": "Ag", "relative_intensity": null, "raman_active": true, "kinetic_energy": "B 69%, O 31%", "motion": "bends BO₃ groups"}, {"frequency_cm-1": 753, "symmetry": "Bg", "relative_intensity": null, "raman_active": true, "kinetic_energy": "B 69%, O 31%", "motion": "bends BO₃ groups"}, {"frequency_cm-1": 935, "symmetry": "Bu (⊥ b)", "relative_intensity": 2, "raman_active": false, "kinetic_energy": "O 96%", "motion": "stretches B–O symmetrically"}, {"frequency_cm-1": 935, "symmetry": "Au (∥ b)", "relative_intensity": 1, "raman_active": false, "kinetic_energy": "O 97%", "motion": "stretches B–O symmetrically"}, {"frequency_cm-1": 938, "symmetry": "Bg", "relative_intensity": null, "raman_active": true, "kinetic_energy": "O 97%", "motion": "stretches B–O symmetrically"}, {"frequency_cm-1": 938, "symmetry": "Ag", "relative_intensity": null, "raman_active": true, "kinetic_energy": "O 97%", "motion": "stretches B–O symmetrically"}, {"frequency_cm-1": 965, "symmetry": "Ag", "relative_intensity": null, "raman_active": true, "kinetic_energy": "O 99%", "motion": "stretches B–O symmetrically"}, {"frequency_cm-1": 966, "symmetry": "Au (∥ b)", "relative_intensity": 0, "raman_active": false, "kinetic_energy": "O 99%", "motion": "stretches B–O symmetrically"}, {"frequency_cm-1": 1156, "symmetry": "Bg", "relative_intensity": null, "raman_active": true, "kinetic_energy": "B 72%, O 28%", "motion": "stretches B–O antisymmetrically"}, {"frequency_cm-1": 1156, "symmetry": "Ag", "relative_intensity": null, "raman_active": true, "kinetic_energy": "B 72%, O 28%", "motion": "stretches B–O antisymmetrically"}, {"frequency_cm-1": 1179, "symmetry": "Bu (⊥ b)", "relative_intensity": 27, "raman_active": false, "kinetic_energy": "B 72%, O 28%", "motion": "stretches B–O antisymmetrically"}, {"frequency_cm-1": 1193, "symmetry": "Au (∥ b)", "relative_intensity": 100, "raman_active": false, "kinetic_energy": "B 72%, O 28%", "motion": "stretches B–O antisymmetrically"}, {"frequency_cm-1": 1253, "symmetry": "Ag", "relative_intensity": null, "raman_active": true, "kinetic_energy": "B 74%, O 26%", "motion": "stretches B–O antisymmetrically"}, {"frequency_cm-1": 1262, "symmetry": "Au (∥ b)", "relative_intensity": 19, "raman_active": false, "kinetic_energy": "B 73%, O 27%", "motion": "stretches B–O antisymmetrically"}, {"frequency_cm-1": 1286, "symmetry": "Bu (⊥ b)", "relative_intensity": 80, "raman_active": false, "kinetic_energy": "B 73%, O 27%", "motion": "stretches B–O antisymmetrically"}, {"frequency_cm-1": 1319, "symmetry": "Bg", "relative_intensity": null, "raman_active": true, "kinetic_energy": "B 71%, O 29%", "motion": "stretches B–O antisymmetrically"}, {"frequency_cm-1": 1355, "symmetry": "Bg", "relative_intensity": null, "raman_active": true, "kinetic_energy": "B 72%, O 28%", "motion": "stretches B–O antisymmetrically"}, {"frequency_cm-1": 1356, "symmetry": "Ag", "relative_intensity": null, "raman_active": true, "kinetic_energy": "B 72%, O 28%", "motion": "stretches B–O antisymmetrically"}, {"frequency_cm-1": 1381, "symmetry": "Bu (⊥ b)", "relative_intensity": 54, "raman_active": false, "kinetic_energy": "B 71%, O 29%", "motion": "stretches B–O antisymmetrically"}, {"frequency_cm-1": 1403, "symmetry": "Au (∥ b)", "relative_intensity": 3, "raman_active": false, "kinetic_energy": "B 71%, O 29%", "motion": "stretches B–O antisymmetrically"}]}, "ground_state": {"method": "r²SCAN", "program": "dft", "energy_above_hull_meV_per_atom": 4, "magnetic_order": "none"}, "notes_on_the_results": {"notes": ["The Born charges, as means over directions and each element's atoms, are 1.26 for Rb, 2.04 for Zn, 2.05 for B and −1.73 for O. A line's dipole needn't follow from the mean Born charges, since their principal values run from 0.50 to 3.00 for B and from −2.76 to −0.85 for O."]}, "run_times": {"this_property": ["r²SCAN DFPT Γ-point phonons, permittivity and Born charges with their ground state (34 atoms, 24 k-points, further k-points of its own for the field's response): 3.3 min on 16 vCPUs (Intel Xeon)."]}}